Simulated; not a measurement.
{"formula": "C24H34O6", "space_group": "C2", "property": "refractive index and optical absorption", "method": {"name": "r²SCAN+rVV10 by independent particles, moved to HSE06's gap, without excitons, local fields, phonons or spin–orbit coupling", "program": "dft", "known_error": "In our tests on three crystals of molecules or rare-gas atoms the refractive index was 6 to 9% too high, partly because their relaxed cells are denser than the measured ones."}, "notes": ["Local fields, which are strong in a molecule or a molecular ion, would lower the index most along its bonds, and can halve the birefringence, though they hardly changed a carbonate's.", "The onsets rest on HSE06's gap, which is too narrow in such crystals, and leave out excitons, which lower a real edge and so take back much of that error, or reverse it. In our two tests, that gap lay 0.3 and 0.4 eV above the measured edge of absorption.", "The remaining notes are on the crystal's structure and ground state.", "In a crystal of molecules, the gap in r²SCAN+rVV10 was typically 35 to 45% narrower than by G₀W₀ in our tests."], "values": {"refractive_index_at_long_wavelengths": 1.66, "electronic_permittivity": 2.77, "refractive_index_at_589_nm": 1.7, "refractive_index_at_589_nm_by_polarisation": {"along c": 1.62, "along b": 1.67, "perpendicular to the bc plane": 1.79}, "birefringence_at_long_wavelengths": 0.144, "birefringence_at_589_nm": 0.164, "abbe_number": 28, "onset_of_direct_absorption_at_1_per_μm_eV": 4.87, "onset_above_band_gap_eV": 0.05, "onset_of_direct_absorption_at_10_per_μm_eV": 4.89, "direct_absorption_at_589_nm_per_μm": 0, "efficiency_of_an_ideal_solar_cell_0.5_μm_thick_by_direct_absorption_percent": 0.0}, "structure": {"cell": {"a": 21.9, "b": 5.231, "c": 10.702, "beta": 116.99}, "sites": [["C", "4c", 0.0395, 0.0113, 0.0344], ["C", "4c", 0.0664, 0.0456, 0.9274], ["C", "4c", 0.0724, 0.3184, 0.7622], ["C", "4c", 0.0709, 0.7673, 0.1197], ["C", "4c", 0.1076, 0.5, 0.4721], ["C", "4c", 0.1476, 0.779, 0.2062], ["C", "4c", 0.1788, 0.9605, 0.3111], ["C", "4c", 0.1894, 0.6036, 0.1817], ["C", "4c", 0.2089, 0.298, 0.6361], ["C", "4c", 0.2245, 0.7718, 0.8712], ["C", "4c", 0.2499, 0.9709, 0.3892], ["C", "4c", 0.2397, 0.1102, 0.7406], ["H", "4c", 0.0611, 0.5133, 0.7217], ["H", "4c", 0.0475, 0.8922, 0.8481], ["H", "4c", 0.049, 0.1823, 0.675], ["H", "4c", 0.047, 0.7305, 0.1882], ["H", "4c", 0.057, 0.1759, 0.1054], ["H", "4c", 0.058, 0.6043, 0.0483], ["H", "4c", 0.0528, 0.4715, 0.4326], ["H", "4c", 0.1227, 0.0314, 0.9798], ["H", "4c", 0.1279, 0.287, 0.8104], ["H", "4c", 0.1206, 0.4942, 0.3848], ["H", "4c", 0.1229, 0.6854, 0.5248], ["H", "4c", 0.1478, 0.0966, 0.3338], ["H", "4c", 0.1652, 0.4602, 0.1008], ["H", "4c", 0.1812, 0.6713, 0.8716], ["H", "4c", 0.2273, 0.6158, 0.5307], ["H", "4c", 0.2416, 0.1357, 0.1443], ["H", "4c", 0.2473, 0.3699, 0.0284], ["O", "4c", 0.0467, 0.2869, 0.8607], ["O", "4c", 0.1393, 0.2956, 0.5676], ["O", "4c", 0.1958, 0.9481, 0.7585]], "relaxed_in": "r²SCAN+rVV10", "starting_structure": "a measured one from the Crystallography Open Database"}, "ground_state": {"method": "r²SCAN+rVV10", "program": "dft", "energy_above_hull_meV_per_atom": 192, "magnetic_order": "none"}, "notes_on_the_results": {"notes": ["Every transition is moved up by 0.83 eV, which makes the least direct gap 4.87 eV, as in HSE06. The band gap in HSE06 is 4.82 eV, and without phonons nothing is absorbed between the two.", "The transition across r²SCAN+rVV10's least direct gap, at Γ, is weak: its Kane energy 2|p|²/m is 0.70 eV, as a mean over polarisations. The first transition at that point whose mean Kane energy is 1 eV or more lies 0.06 eV higher. But absorption is strong just above that gap, so the transition across the least direct gap doesn't describe the edge.", "The polarisations' onsets lie close together: their spread, from where one reaches 1 per μm to where all do, is 0.05 eV.", "Up to 12 eV, the mean ε₂, smoothed by 0.1 eV, has peaks of 3.6 at 5.1 eV, 3.1 at 6.1 eV and 0.99 at 8.1 eV.", "The remaining notes are on the crystal's structure and ground state.", "Its volume ends 8% smaller than in the measured structure from which it began. The calculation leaves out thermal and zero-point expansion."]}, "run_times": {"this_property": ["HSE06 single point with band energies (64 atoms, 15 k-points, bands at 6 k-points): 53 s on 16 vCPUs (AMD EPYC).", "r²SCAN+rVV10 single point with independent-particle optics (64 atoms, 36 k-points, 225 bands, k·p interpolation between the k-points): 44 s on 16 vCPUs (AMD EPYC).", "r²SCAN+rVV10 single point with independent-particle optics (64 atoms, 36 k-points, 1 k-point for the optics, 92 empty bands): 43 s on 16 vCPUs (AMD EPYC).", "Together these used 37 vCPU-minutes."]}}